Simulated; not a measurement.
{"formula": "BaSrCu2Se2F2", "space_group": "P4mm", "property": "point defect", "of": {"defect": "La on Sr's site"}, "method": {"name": "HSE06 supercell at one k-point, with the atoms held where r²SCAN left them after a search in PBEsol, and corrected for its size", "program": "VASP 6.6.1, with our DFT code for the band gap and the permittivities, and pydefect 0.10.1 for the correction"}, "notes": ["Charges from +1 to −1 were calculated, in a supercell of 64 atoms whose images lie 11.7 Å apart. There, at one mean-value k-point, away from Γ, VASP relaxed eight defect structures with PBEsol, and then, with r²SCAN, the best at each charge that the defect held. A relaxation stops, often at its first step in the second functional, once it is predicted to gain under 4 meV more in the first or 8 meV in the second, and that gain is counted. One that runs out of steps may have up to 50 meV left. The size correction (after Kumagai and Oba) uses a static permittivity of 11.9 to 13.1 by axis.", "VASP then ran HSE06 on four of the defect's structures and on the perfect cell, with the atoms held. Those are the states that were stable in r²SCAN or might become so, with any other spin that lay lowest in PBEsol but that neither of the two could hold, and the hybrid hasn't tested any other charge. The valence-band top is the perfect cell's highest level, moved by r²SCAN's step from its k-point to the true top, and the gap of 2.5 eV is HSE06's by our DFT code.", "This La has its usual valence at a charge of +1, so at −1 the last electrons may be trapped on the host's atoms beside it. Only the nearest neighbours are listed, so longer bonds may be left out.", "The remaining notes are on the crystal's structure and ground state.", "r²SCAN puts Cu's and Ag's filled d levels too high, so such a compound's gap is typically 0.6 to 1.1 eV too narrow, and can close."], "caution": "Some of these results are doubtful; see the notes after them.", "structure": {"cell": {"a": 4.134, "c": 9.022}, "sites": [["Ba", "1a", 0, 0, 0], ["Sr", "1b", 0.5, 0.5, 0.3323], ["Cu", "2c", 0.5, 0, 0.659], ["Se", "1a", 0, 0, 0.501], ["Se", "1b", 0.5, 0.5, 0.8199], ["F", "2c", 0.5, 0, 0.1803]], "relaxed_in": "r²SCAN", "starting_structure": "a calculated one from the Open Quantum Materials Database"}, "values": {"host_band_gap_eV": 2.53, "stable_charges": null, "transition_levels": [{"charges": "+1/-1", "above_valence_band_eV": null, "below_conduction_band_eV": null}]}, "ground_state": {"method": "r²SCAN", "program": "our DFT code", "energy_above_hull_meV_per_atom": 6, "magnetic_order": "none"}, "notes_on_the_results": {"notes": ["The study in r²SCAN has these doubts. At a charge of 0 the electron settles on La, whose empty 4f levels r²SCAN puts too low, so that charge's energy and levels aren't settled. Whether a charge more negative than 0 is stable isn't known, since that turns on an energy that this method can't give. The hybrid ran only on its structures, so a level beside a charge of 0 isn't settled here either.", "As the Fermi level rises through the gap, the defect's charge seems to go from +1 to −1. (+1/−1) isn't settled: at a charge of 0, the study in r²SCAN, with self-interaction taken out, traps its electron, and the hybrid binds it less than that study does, and by under 0.6 eV if at all, on a structure from that study. Whatever that state's energy, the charges +1 and −1 cross 2.43 eV above the valence-band top and 0.10 eV below the conduction-band bottom, so the donor level is at least that deep. The charge of −1 may not be stable at all, since the state at a charge of 0 may lie lower.", "Counting from the valence-band top, the study from r²SCAN's energies, in the same gap, has (+1/0) at 2.14 eV; (0/−1) unsettled at 2.45 eV. That study's energy at a charge of 0 isn't plain r²SCAN's, whose self-interaction tends to spread a carrier. The trapped electron's energy is taken from its orbital, as calculated in the same structure without that carrier. Not all of that study's levels are settled.", "At a charge of +1, it has 4 F at 2.42 Å and 4 Se at 3.20 Å, where Sr had 4 F at 2.48 Å and 4 Se at 3.30 Å. At a charge of −1, it has 4 F at 2.46 Å, 2 Cu at 2.92 Å and 4 Se at 3.34 to 3.37 Å, where Sr had 4 F at 2.48 Å and 4 Se at 3.30 Å, and 2 Cu atoms have moved 0.9 to 1.0 Å towards the defect's site.", "With self-interaction taken out, the study in r²SCAN traps an electron 0.39 eV from the conduction-band bottom, at a charge of 0. Methods can differ by half an eV or more on such a carrier, even on one structure.", "Where La has a partly filled d or f shell, its levels are less sure, since its structures and spins come from semilocal functionals, and a hybrid too can misplace such a shell. At a charge of −1 the extra electrons spread widely from each of the search's usual starting structures that settled in PBEsol, whose conduction band lies too low. So two distorted starting structures were relaxed again at a k-point where that band lies 0.39 eV higher. The lowest structure that kept those electrons localised was relaxed in r²SCAN at the usual k-point, and kept them there too.", "These further numbers aren't settled. A state at a charge of 0 isn't counted, since a carrier is bound less than in r²SCAN with its self-interaction taken out. If it is counted, then by HSE06's own states, at +1, 0 and −1, the metastable (+1/0) lies 0.00 eV below the conduction-band bottom.", "HSE06 often makes so wide a gap too narrow, by a few tenths of an eV or, in the widest, by over 2 eV, so levels may lie further from one edge or both than is given, and one just inside the true gap may be missed."], "on_the_method": {"known_error": "Twenty donors' levels were 0.13 eV from measured ones on average, but the eight deeper than 0.1 eV were 0.3 off and the worst 1.2."}}, "run_times": {"this_property": ["Our DFT code, r²SCAN single point (8 atoms, 64 k-points): 7 s on 4 vCPUs (Intel Xeon).", "Our DFT code, HSE06 single point (8 atoms, 64 k-points): 15 s on 16 vCPUs (AMD EPYC).", "Our DFT code, r²SCAN single point with band energies (8 atoms, 128 k-points, bands at 4 k-points): 12 s on 4 vCPUs (Intel Xeon).", "Our DFT code, r²SCAN DFPT Γ-point phonons, permittivity and Born charges with their ground state (8 atoms, 100 k-points, further k-points of its own for the field's response): 36 s on 16 vCPUs (AMD EPYC).", "pydefect, finite-size charge corrections, 15 runs: 1 to 2 s each on 4 vCPUs (AMD EPYC), summing to 24 s.", "Its runs, timed or not, include those on the perfect crystal, and the semilocal search for the defect's structures."]}}